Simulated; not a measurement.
{"formula": "HfCoRuSn", "space_group": "F-43m", "property": "relaxed structure and formation energy", "method": {"name": "r²SCAN", "program": "dft", "known_error": "On magnetic metals in our tests, it missed measured formation enthalpies by 0.08 eV per atom and volumes by 2% on average. Its competing phases and elements may have used any of our builds. Put on one zero, their energies agreed within 0.13 meV per atom in nine of ten, but about one magnetic run in fifty ended in another state."}, "notes": ["A learned potential took the relaxation's first steps, and DFT finished it. No distortion of lower symmetry was looked for, except any that an order of spins or orbitals brings, so the crystal may be unstable against one.", "The values with spin–orbit coupling rest on a further run, with no atom moved and the spins started along c. All the others leave it out.", "The hull is built from a list of measured and predicted phases of these elements, in the same method. Most of those were relaxed by a learned potential and then loosely by DFT, which in a few left the potential's cell as it was.", "In our tests the cohesive energies of 22 transition metals missed by 0.4 eV per atom on average, and a compound carries its elements' errors in proportion.", "The states at the Fermi level are averaged over about 0.1 eV.", "Our list of phases has no other structure of this formula, so none was compared.", "r²SCAN puts the magnetic metals Cr, Fe and Co too low in energy beside many of their compounds, so one that has been made can seem unstable, most of all where that element is among its competing phases. In our tests, the formation energies of CoSb, Co₂P, Zr₂Co, HfCo₂, FeGe, FeSi and Cr₃Si lay about 0.1 to 0.2 eV per atom above measured ones, but those of Pt's alloys with Cr or Fe (CrPt₃, FePt, FePt₃ and Fe₃Pt) lay about as far below. r²SCAN puts grey tin, the reference for Sn, about 0.1 eV per atom too far below white tin, the metal (against the real difference in Mehl et al., arXiv:2010.07168). So a metal's formation energy can be about 0.1 eV too high for each Sn atom, as our fit to measured intermetallics also finds, with a wide scatter. That changes its energy above the hull only where elemental Sn is a competing phase.", "r²SCAN can give a metal moments that are too large, or that the real one lacks, and can choose the wrong order."], "caution": "Some of these results are doubtful; see the notes after them.", "values": {"formation_energy_eV_per_atom": -0.468, "energy_above_hull_meV_per_atom": 69, "cohesive_energy_eV_per_atom": 5.63, "band_gap_eV": 0.0, "states_at_fermi_level_per_eV_per_atom": 0.31, "unenhanced_sommerfeld_coefficient_mJ_per_K2_per_mol_of_atoms": 0.73, "density_g_per_cm3": 11.89, "volume_Å3_per_atom": 15.96, "magnetic_order": "antiferromagnetic", "kind_of_order_is_decided_in_this_method": true, "net_moment_μB_per_formula_unit": 0.0, "formation_energy_with_spin_orbit_eV_per_atom": -0.468, "band_gap_with_spin_orbit_eV": 0.0, "states_at_fermi_level_with_spin_orbit_per_eV_per_atom": 0.31, "dimensions_of_bonding": 3, "is_polar": false, "nearest_neighbours_Å": {"Co–Sn": 2.75, "Hf–Co": 2.75, "Hf–Ru": 2.75}, "neighbours": {"Hf": "4 Co at 2.75 Å, 4 Ru at 2.75 Å and 6 Sn at 3.17 Å", "Co": "4 Sn at 2.75 Å, 4 Hf at 2.75 Å and 6 Ru at 3.17 Å", "Ru": "4 Hf at 2.75 Å, 4 Sn at 2.75 Å and 6 Co at 3.17 Å", "Sn": "4 Co at 2.75 Å, 4 Ru at 2.75 Å and 6 Hf at 3.17 Å"}, "lowest_mixture_of_other_formulas": [{"formula": "Co2HfSn", "space_group": "Fm-3m", "share_of_atoms": 0.5, "formation_energy_eV_per_atom": -0.39, "structure_is_from": "the Materials Project"}, {"formula": "Ru2HfSn", "space_group": "Fm-3m", "share_of_atoms": 0.5, "formation_energy_eV_per_atom": -0.683, "structure_is_from": "the Materials Project"}], "energy_above_that_mixture_meV_per_atom": 69}, "structure": {"cell": {"a": 6.345}, "sites": [["Hf", "4a", 0, 0, 0], ["Co", "4c", 0.25, 0.25, 0.25], ["Ru", "4d", 0.75, 0.75, 0.75], ["Sn", "4b", 0.5, 0.5, 0.5]], "relaxed_in": "r²SCAN", "before_relaxation": {"source": "a calculated one from the Open Quantum Materials Database", "space_group": "F-43m", "cell": {"a": 6.363}, "sites": [["Hf", "4a", 0, 0, 0], ["Co", "4c", 0.25, 0.25, 0.25], ["Ru", "4d", 0.75, 0.75, 0.75], ["Sn", "4b", 0.5, 0.5, 0.5]]}}, "notes_on_the_results": {"notes": ["The formation energy is relative to hcp Hf, ferromagnetic fcc Co (lower in r²SCAN than its usual form), hcp Ru and grey Sn.", "In its magnetic order, a distortion strains the crystal by up to 0.3%, which is averaged out in the structure that is given."]}, "run_times": {"relaxation_and_ground_state": ["The learned potential PET-OMat, first guess at the structure, which DFT may not use (4 atoms): 10 s on 4 vCPUs (AMD EPYC).", "r²SCAN single point, 7 runs: from 6 s (4 atoms, 5×5×5 k-mesh, spin-polarised) to 50 s (8 atoms, 720 k-points, spin-polarised) on 4 vCPUs, summing to 2.2 min.", "r²SCAN single point, 2 runs (16 atoms, spin-polarised): 17 s (216 k-points, light settings) and 42 s (392 k-points) on 16 vCPUs (AMD EPYC).", "r²SCAN relaxation (4 atoms, 9×9×9 k-mesh, spin-polarised, 4 steps): 16 s on 4 vCPUs (Intel Xeon).", "r²SCAN relaxation, 3 runs (spin-polarised): from 12 s (4 atoms, 15×15×15 k-mesh, 4 steps) to 33 s (16 atoms, 147 k-points, 5 steps) on 16 vCPUs (AMD EPYC), summing to 65 s.", "r²SCAN single point (8 atoms, 432 k-points, spin-polarised, light settings): 37 s on 4 vCPUs (AMD EPYC).", "r²SCAN single point with band energies (8 atoms, 720 k-points, bands at 186 k-points, spin-polarised): 35 s on 16 vCPUs (AMD EPYC).", "r²SCAN single point with density of states (8 atoms, 245 k-points, 1,960-point k-mesh for the density of states, spin-polarised): 21 s on 16 vCPUs (AMD EPYC).", "r²SCAN+SOC single point with density of states (8 atoms, 245 k-points, 1,960-point k-mesh for the density of states): 40 s on 16 vCPUs (AMD EPYC).", "Together these used 72 vCPU-minutes."]}}